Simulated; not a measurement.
{"formula": "K3V2MoO8", "space_group": "P-3m1", "property": "a calculation that gave no result", "of": {"calculation": "magnetocrystalline anisotropy", "settings": {"functional": "r2SCAN", "self-consistent": false}}, "method": {"name": "magnetocrystalline anisotropy, for the crystal as relaxed in r²SCAN+U (U = 1 eV on V and 2.7 eV on Mo)", "program": "dft"}, "notes": ["The remaining notes are on the crystal's structure and ground state.", "The gap in r²SCAN+U may be too narrow, but a U on Mo or W can also open a gap in a crystal that is really a metal.", "r²SCAN+U can choose the wrong magnetic order, or give one to a crystal that really has none."], "caution": "The crystal's structure or ground state is in some doubt; see the notes after the results.", "structure": {"cell": {"a": 5.742, "c": 7.408}, "sites": [["K", "1a", 0, 0, 0], ["K", "2d", "1/3", "2/3", 0.3198], ["V", "2d", "1/3", "2/3", 0.752], ["Mo", "1b", 0, 0, 0.5], ["O", "2d", "1/3", "2/3", 0.9744], ["O", "6i", 0.1701, 0.8299, 0.669]], "relaxed_in": "r²SCAN+U (U = 1 eV on V and 2.7 eV on Mo)", "starting_structure": "a calculated one from the Alexandria database"}, "ground_state": {"method": "r²SCAN+U", "program": "dft", "energy_above_hull_meV_per_atom": 0, "magnetic_order": "antiferromagnetic"}, "notes_on_the_results": {"notes": ["The anisotropy is not settled, since second variation couldn't be solved, and self-consistent runs alone aren't made for an order of so low a symmetry. The finest k-mesh has 36 points, with a smearing of 0.05 eV.", "The remaining notes are on the crystal's structure and ground state.", "A non-collinear magnetic order, of which none was calculated, is likely to be lower."]}, "run_times": {"this_calculation": ["r²SCAN single point with force-theorem magnetic anisotropy, stopped by an error (28 atoms, 36 k-points, spin-polarised): 30 s on 16 vCPUs (AMD EPYC).", "r²SCAN single point (28 atoms, 36 k-points, spin-polarised): 27 s on 16 vCPUs (AMD EPYC).", "pymatgen, Ewald sums of magnetic dipoles: 1 s on 4 vCPUs (AMD EPYC).", "Together these used 15 vCPU-minutes."]}}